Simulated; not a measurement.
{"formula": "Na2UF8", "space_group": "I4/mmm", "property": "point defect", "of": {"defect": "Ta on U's site"}, "method": {"name": "r²SCAN supercell at one k-point, searched from several starting structures in PBEsol, corrected for its size, and set against HSE06's band edges", "program": "VASP 6.6.1, with our DFT code for the band edges and the permittivity, and pydefect 0.10.1 for the correction", "known_error": "Twenty-four acceptors' levels were 0.26 eV from measured ones on average, and mostly too deep; formation energies were 0.5 eV off for Schottky and Frenkel pairs, nearly all in halides, and a like calculation of neutral oxygen vacancies was 0.8 eV off."}, "notes": ["Charges from +1 to −1 were calculated, in a supercell of 55 atoms whose images lie 10.1 Å apart. There, at one mean-value k-point, away from Γ, VASP relaxed twelve defect structures with PBEsol, and then, with r²SCAN, the best at each charge that the defect held. A relaxation stops, often at its first step in the second functional, once it is predicted to gain under 4 meV more in the first or 8 meV in the second, and that gain is counted. One that runs out of steps may have up to 50 meV left. The size correction (after Kumagai and Oba) uses a static permittivity of 4.5 to 6.3 by axis.", "The band edges are HSE06's, by our DFT code, 4.7 eV apart. Aligned by the mean electrostatic potential, HSE06's valence-band top lies 1.05 eV below r²SCAN's, and its conduction-band bottom 0.40 eV above r²SCAN's, whose gap is 3.22 eV with the supercell's settings. These values leave out spin–orbit coupling, which narrows the ground state's gap by 0.18 eV. Unless it is said below, a deep level stays put while those edges move, so its depth changes by that edge's shift.", "This Ta has no valence electron left to give once the defect's charge is −1, so at +1 the further holes are on the host's atoms. Only the nearest neighbours are listed, so longer bonds may be left out.", "Spin–orbit coupling is left out, though it is strong in the 5d shell of Ta, so any level or spin that involves that shell is less sure.", "The remaining notes are on the crystal's structure and ground state.", "In our tests against measurement, r²SCAN bound uranium's fluorides and chlorides too strongly, by 0.06 to 0.24 eV per atom, and most at its highest valences.", "Where empty 5f levels set the gap, that in r²SCAN can be far narrower than a hybrid functional's, and we haven't tested it against measurement.", "With spin–orbit coupling a gap in r²SCAN is usually too narrow, so it needn't be nearer the real one than the gap without."], "caution": "Some of these results are doubtful; see the notes after them.", "values": {"stable_charges": null, "transition_levels": null}, "structure": {"cell": {"a": 5.497, "c": 10.466}, "sites": [["Na", "4d", 0, 0.5, 0.25], ["U", "2a", 0, 0, 0], ["F", "16m", 0.2215, 0.2215, 0.1182]], "relaxed_in": "r²SCAN", "starting_structure": "a calculated one from the Materials Project"}, "ground_state": {"method": "r²SCAN", "program": "our DFT code", "energy_above_hull_meV_per_atom": 0, "magnetic_order": "none"}, "notes_on_the_results": {"notes": ["The defect's levels aren't settled, since at a charge of 0 and −1 the whole cell rearranged. Started from the same rearrangement, the perfect supercell gains nothing that matters in PBEsol, so the rearrangement is the defect's own, and reaches too far for this cell.", "The study goes on without counting those runs of the defect, so none of the numbers below is settled. As the Fermi level rises through the gap, the defect's charge goes from +1 to 0, then −1. (+1/0) lies 1.46 eV above the valence-band top and 3.20 eV below the conduction-band bottom. (0/−1) lies 3.26 eV above the valence-band top and 1.40 eV below the conduction-band bottom.", "At a charge of −1, it has 8 F at 2.04 Å, where U had 8 F at 2.12 Å. At a charge of 0, with one unpaired electron and 73% of the atoms' spin on one F, it has 7 F at 1.95 to 1.98 Å, where U had 8 F at 2.12 Å (of which 1 F is now 3.21 Å away), and lies 0.3 Å off the site, and 3 F atoms have moved 1.1 to 1.5 Å off their sites. At a charge of +1, it has 7 F at 1.93 to 2.15 Å, where U had 8 F at 2.12 Å (of which 1 F is now 3.25 Å away), and lies 0.3 Å off the site, and 2 F atoms have moved 1.5 to 1.9 Å off their sites, and two F have formed a bond of 1.65 Å.", "Formation energy, not settled: 2.26 eV with the Fermi level in mid-gap (0.80 eV at the valence-band top and 0.87 eV at the conduction-band bottom), under the conditions of growth that favour the defect most, with chemical potentials, counted from the elements at 0 K, of −16.17 eV for Ta and −17.99 eV for U, in equilibrium with F₂ gas at 1000 K and 1 bar, solid NaTaF₆ (structure by analogy) and solid Na₃TaF₈ from the Materials Project.", "At a charge of −1 the defect can capture a hole from the valence-band top, which frees 3.26 eV. Its luminescence isn't settled, since its levels aren't, so these numbers are only for information. The atoms then move, by 11.9 amu^½ Å in mass-weighted distance, and give 1.87 eV to phonons, so the emission peaks at 1.39 eV. Of that relaxation, 0.45 eV is the correction for the cell's size, mostly for the ions' polarisation beyond it. The motion and its forces are only those within the cell. By the forces that set off that motion, the phonons' mean energy is 17 meV, and so the Huang–Rhys factor is 108. That makes the band 0.42 eV wide at half its height in the cold, and 0.75 eV at 300 K. The two states' parabolas cross 0.26 eV up, which is the classical barrier to capture without light. Any error in HSE06's gap passes into these energies.", "At a charge of 0 and −1 at least one starting structure didn't settle, or rearranged the whole cell, and is left out. Where Ta has a partly filled d or f shell, its levels are less sure, since r²SCAN misplaces such a shell. Much of the conduction-band bottom lies on U, whose 5f levels r²SCAN misplaces, so the defect's levels are less sure than usual.", "These further numbers aren't settled. States at a charge of 0 and −1 aren't counted, since the whole cell rearranged. If they are counted, then by r²SCAN's own states, at +1, 0 and −1, (0/−1) lies 2.32 eV above the valence-band top, and the uncounted state at a charge of 0 misses being stable by 0.19 eV. The formation energy in mid-gap is then 2.25 eV, under the conditions of growth that favour the defect most."]}, "run_times": {"this_property": ["Our DFT code, r²SCAN single point (11 atoms, 75 k-points): 13 s on 4 vCPUs (Intel Xeon).", "Our DFT code, HSE06 single point with band energies (11 atoms, 32 k-points, bands at 1 k-point): 14 s on 16 vCPUs (AMD EPYC).", "Our DFT code, r²SCAN single point with band energies (11 atoms, 147 k-points, bands at 4 k-points): 9 s on 4 vCPUs (Intel Xeon).", "Our DFT code, r²SCAN DFPT Γ-point phonons, permittivity and Born charges with their ground state (11 atoms, 75 k-points): 88 s on 16 vCPUs (AMD EPYC).", "pydefect, finite-size charge corrections, 13 runs: 2 to 3 s each on 4 vCPUs (AMD EPYC), summing to 31 s.", "Its runs, timed or not, include those on the perfect crystal, and any on an element, but not those behind its hull of competing phases."]}}